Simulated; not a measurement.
{"formula": "YRuSi", "space_group": "Pnma", "property": "optical response and colour of a metal", "method": {"name": "r²SCAN", "program": "dft", "known_error": "In our tests on 21 metals, its reflectance near 633 nm missed the measured one by 4 percentage points in the median, but by 19 to 28 in copper, TiN and AuAl₂, and in an earlier test by 38 in VN."}, "notes": ["The spectrum is that of independent particles, without local fields or spin–orbit coupling. The free electrons' damping isn't calculated, but taken as 0.1 eV. The transitions between bands are smeared by 0.1 eV, and their lifetimes, which would smooth peaks and dips, are left out.", "A reflectance is a flat surface's at normal incidence, and the colour is that of its mirror reflection in daylight. They and ε are means over polarisations. The film is free-standing and has that mean ε, and the sunlight is AM1.5G. The sphere is far smaller than the wavelength, and a value for a range is a mean over photon energy.", "The lowest plasmon is taken as the first energy at which ε₁ rises through zero with an ε₂ under 2, or under 5 if that zero is sharp. The strongest peak of energy loss can lie far higher. Over 8 eV ε₁ often grazes zero, so the plasmon can be many eV wide, and another zero could have counted. Its energy hasn't been tested against measurement.", "The remaining notes are on the crystal's structure and ground state.", "A real form can lie above another if it is made at high pressure or temperature. DFT can also misrank two forms, as r²SCAN puts rutile above anatase, and hcp Co above bcc."], "caution": "The crystal's structure or ground state is in some doubt; see the notes after the results.", "structure": {"cell": {"a": 6.996, "b": 4.322, "c": 7.085}, "sites": [["Y", "4c", 0.0137, 0.25, 0.1871], ["Ru", "4c", 0.3477, 0.25, 0.9329], ["Si", "4c", 0.1942, 0.25, 0.6054]], "relaxed_in": "r²SCAN", "starting_structure": "a calculated one from the Materials Project"}, "values": {"unscreened_plasma_energy_of_free_electrons_eV": 2.91, "least_unscreened_plasma_energy_over_polarisations_eV": 1.98, "polarisation_of_plasmon_and_onset": "along b", "lowest_plasmon_eV": 17.95, "interband_onset_eV": null, "reflectance_percent": {"450 nm": 46, "550 nm": 45, "633 nm": 49, "650 nm": 49}, "permittivity_at_633_nm": {"ε1": 4.4, "ε2": 18}, "interband_ε2": {"0.5 eV": 43, "0.75 eV": 30, "1 eV": 24, "1.25 eV": 23, "1.5 eV": 19, "2 eV": 18, "3 eV": 14, "5 eV": 9.5}, "colour_CIELAB": {"L*": 74, "a*": 3, "b*": 1, "C*": 3}, "sunlight_absorbed_by_an_opaque_piece_percent": 49, "daylight_through_a_10_nm_film_percent": 28, "width_of_hyperbolic_range_eV": 0.0, "absorption_of_a_small_sphere_in_water_um2_per_um3": {"400 to 700 nm": 14, "700 to 1350 nm": 5.7}, "mean_interband_ε2_from_800_to_2500_nm": 27}, "ground_state": {"method": "r²SCAN", "program": "dft", "energy_above_hull_meV_per_atom": 20, "magnetic_order": "none"}, "notes_on_the_results": {"notes": ["The free electrons' plasma energy is 2.91 eV (2.0 along a, 3.7 along b and 2.8 along c). The plasmon is given for light polarised along b, where the crystal conducts best. That polarisation's ε₁ first rises through zero at 1.05 eV, but with an ε₂ of 17 that is too damped to count as a plasmon. The lowest zero that is sharp, or has little loss, is the plasmon at 17.95 eV.", "For light polarised along b, the ε₂ of the transitions between bands is already over 1 at 0.3 eV, the lowest energy that is looked at, so no onset is given. A clear window, in which it stays under 1 just above the plasmon, is looked for only where the plasmon lies under 5 eV.", "At 633 nm, depending on the polarisation, it reflects 47% along a, 47% along b and 52% along c, a contrast of 5 points.", "The absorption of a small sphere of it in water has no strong, clear peak between 0.5 and 5 eV, but rises to 47 μm² per μm³ by 5 eV. The sphere's plasmon needs ε₁ near −3.5 and a small ε₂.", "From 4.97 eV to 5.99 eV, ε₁ is negative for one polarisation and positive for another, and that is the widest of several such stretches. But to count as hyperbolic it has to be larger in size than ε₂ in both, and no such range is 0.05 eV wide. Within that stretch it comes nearest at 5.56 eV, where ε is −1.1 + 7.9i along a, 2.1 + 8.5i along b and −0.71 + 8.4i along c.", "The remaining notes are on the crystal's structure and ground state.", "The crystal lies 20 meV per atom above another structure of this formula, one built by analogy with a form of GdRuSi, in space group P4/nmm."]}, "run_times": {"this_property": ["r²SCAN single point with independent-particle optics (12 atoms, 300 k-points, 103 empty bands): 28 min on 4 vCPUs (AMD EPYC)."]}}